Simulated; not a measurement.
{"material": "amorphous SiO₂/largely crystalline HfO₂ with an oxide layer of 75% Al and 25% Ba", "family": "dipole layers between amorphous silica and largely crystalline hafnia", "design": {"dopant": "Ba", "codopant": "Al", "share": 75}, "added_cations_1e14_per_cm2": {"Al": 5.44, "Ba": 1.81}, "method": "Learned potentials made this structure. NEP89 quenched the two films, and PET-MAD relaxed them, and then, with every mass set to 25 u, melted the middle of the stack at 5000 K, held it at 3200 K for 4.5 ps, cooled it to 1400 K in 9 ps and then to 100 K, and relaxed it. r²SCAN at 500 eV (PAW, Γ point, dipole correction) then relaxed it for up to 12 steps, towards 0.12 eV/Å. Atoms tagged 0 stayed where the potentials put them, and those tagged 2 moved as one body. The undoped stacks' and crystalline oxides' values were calculated beforehand in the DFT code, with the same PAW files. A threshold shift is the vacuum step of a blank, which is the same stack with a layer of HfO₂, less this stack's.", "check_against_measurements": "This method missed its check: for six elements, differences between mean shifts were 0.32 V off, where 0.25 was allowed and predicting no change gives 0.44. That supports a large change's direction, and not its size. The other quantities are unchecked. Measured with Al alone, in other stacks: +40 mV for each 10¹⁴/cm² (Suarez-Segovia et al., IEEE Electron Device Letters), and +0.12 V for 0.56 nm of its oxide (Zheng et al., IEEE Transactions on Electron Devices, 2022). No measured shift was compared for Ba.", "limits": "There is no silicon channel, gate metal or fixed charge, and the layer was put at the interface by hand. The potentials have no explicit long-range electrostatics. PET-MAD's energies favour large dipoles more than r²SCAN's do, so it probably exaggerates differences between layers. The slab's free faces can set its gap. The melt's height is fixed by an assumed volume for each oxide, which the added thickness mostly repeats.", "note": "This is one small glass. Its step scatters from glass to glass by 0.6 to 1.2 V, depending on the layer, so only the mean of many is a prediction. A state's shares are as the DFT code divides it among the atoms, and another division would give other shares.", "zero_of_the_shifts": "The blank only adds HfO₂ to HfO₂, which should shift nothing, yet its vacuum step lies 0.26 ± 0.05 V from that of the stack with no layer, for an unknown cause. So the zero of these shifts is unsure by about that much, and those from the blank were mostly more negative than the measured ones.", "threshold_shift_of_all_cells_V": {"mean": -0.43, "standard_error": 0.08, "cells": 127, "mean_from_the_stack_with_no_layer": -0.165}, "r2SCAN": {"vacuum_step_hafnia_less_silica_eV": -1.647, "slab_gap_eV": 3.703, "highest_filled_state_shares": {"O": 0.95, "Si": 0.03, "Hf": 0.01, "Ba": 0.01, "Al": 0.0}, "lowest_empty_state_shares": {"O": 0.4, "Si": 0.0, "Hf": 0.59, "Ba": 0.0, "Al": 0.0}, "threshold_shift_V": 0.058, "largest_force_left_eV_per_angstrom": 0.414, "dopants": {"Al": {"effective_coordination_number": 4.5, "oxygen_bond_angstrom": 1.824, "share_of_its_oxygens_on_Si": 0.3, "share_of_its_oxygens_on_Hf": 0.78}, "Ba": {"effective_coordination_number": 5.02, "oxygen_bond_angstrom": 2.702, "share_of_its_oxygens_on_Si": 0.4, "share_of_its_oxygens_on_Hf": 0.6}}, "Si_O_Si_bridges": 43, "oxygens_on_one_Si": 10, "O_O_bonds": 0}, "structure_from_the_learned_potentials": {"cell_angstrom": [10.5, 10.5, 29.0], "elements": "O Si O O Si O O O O O O O Si Si O O Si Si O O Si O O O O O O Si Si O Si Si O Si Si Si O Si O O O Si Si O O O O O Si Si O O Si Si O O O O O O Si O O O O Si O O O O Si O O O O Hf O O Hf O O O O O O O Hf O O O O O O Hf O O O O Hf O O O Hf Hf O O Hf Hf O O O O O O O O Hf O Hf O Hf Hf O Hf O Hf O Hf O Hf Hf O Hf O O Hf O Hf Hf O O Hf O Hf Ba O O Al Al O O Ba Al O O O Al O Al O O O Al", "tags": "1110101000100111000001001001111110110001010111110001001000010100101100101222221122111122212121221122121111222111111212221222212121112121222112111111111111111111111", "positions_angstrom": [[1.858, 5.431, 9.753], [1.582, 6.529, 10.923], [10.294, 1.728, 11.091], [10.174, 3.996, 5.361], [7.457, 3.676, 12.986], [6.128, 1.006, 5.839], [5.636, 1.522, 10.261], [4.032, 7.667, 8.462], [0.287, 7.834, 7.677], [8.171, 8.088, 8.027], [3.587, 8.368, 13.508], [9.475, 1.37, 5.752], [5.433, 10.312, 6.733], [2.774, 4.131, 9.488], [9.634, 8.727, 10.036], [8.53, 10.421, 11.803], [9.619, 8.668, 8.427], [2.504, 10.096, 6.995], [2.319, 4.42, 5.74], [2.261, 8.677, 6.193], [0.765, 8.012, 6.133], [7.007, 6.858, 10.151], [1.303, 0.606, 6.622], [10.314, 9.224, 5.522], [8.398, 7.676, 12.257], [5.412, 8.695, 6.416], [7.575, 3.194, 5.663], [10.1, 4.025, 14.669], [4.741, 8.666, 12.405], [3.725, 4.019, 10.836], [7.097, 6.717, 11.756], [8.68, 1.392, 11.083], [10.057, 4.069, 9.984], [4.936, 7.294, 7.158], [2.851, 4.5, 12.18], [0.605, 3.062, 10.682], [6.409, 2.52, 7.965], [6.594, 1.3, 9.027], [6.242, 6.45, 7.605], [1.82, 2.788, 9.599], [8.523, 5.543, 8.585], [9.318, 9.011, 11.593], [10.264, 0.127, 6.406], [8.136, 1.252, 9.575], [1.416, 3.679, 11.968], [2.666, 6.098, 12.087], [7.286, 5.192, 12.329], [5.5, 9.984, 12.932], [9.132, 2.937, 6.07], [0.816, 5.0, 5.993], [6.099, 10.469, 8.216], [1.948, 7.918, 10.207], [6.217, 2.586, 6.34], [9.75, 4.507, 8.459], [0.161, 6.438, 11.608], [9.269, 3.171, 7.674], [0.504, 5.069, 7.591], [4.152, 6.164, 6.282], [0.719, 6.55, 5.429], [4.123, 9.046, 10.85], [3.755, 4.588, 6.512], [0.584, 2.768, 14.452], [2.544, 9.824, 8.587], [3.454, 4.271, 8.076], [0.067, 8.864, 12.551], [7.463, 6.754, 8.598], [3.544, 4.051, 13.514], [7.919, 2.568, 11.894], [3.888, 0.28, 6.592], [4.923, 3.544, 6.014], [3.218, 8.622, 9.519], [9.679, 10.195, 7.869], [1.654, 3.825, 19.269], [2.768, 2.458, 21.619], [0.043, 2.449, 21.814], [4.172, 7.699, 22.109], [2.801, 0.7, 23.57], [8.052, 0.701, 23.57], [10.466, 0.716, 18.142], [10.087, 7.966, 14.823], [0.036, 5.946, 21.818], [8.046, 4.2, 23.584], [2.303, 6.574, 15.553], [6.295, 8.991, 18.692], [9.893, 2.628, 18.163], [2.06, 3.731, 16.397], [9.419, 4.196, 22.109], [2.796, 4.198, 23.579], [0.362, 0.694, 23.628], [10.237, 0.456, 16.113], [2.76, 5.943, 21.622], [3.708, 5.884, 17.855], [8.01, 5.944, 21.624], [8.093, 5.902, 19.344], [8.019, 2.46, 21.623], [0.043, 9.444, 21.81], [3.297, 8.924, 17.651], [0.665, 8.316, 17.022], [1.51, 2.448, 23.201], [8.049, 7.697, 23.574], [1.266, 7.705, 19.572], [5.608, 7.704, 23.639], [0.145, 6.454, 16.187], [1.927, 1.73, 15.551], [8.627, 3.716, 14.101], [9.24, 4.379, 20.009], [4.172, 4.2, 22.108], [6.761, 2.452, 23.206], [5.289, 9.448, 21.817], [7.286, 1.043, 18.654], [9.333, 0.79, 20.05], [1.114, 5.688, 17.844], [4.701, 4.448, 16.049], [4.07, 4.395, 19.969], [1.381, 0.344, 19.52], [0.358, 7.697, 23.634], [5.156, 4.292, 18.247], [5.612, 0.7, 23.631], [9.424, 7.695, 22.106], [5.605, 4.2, 23.638], [7.836, 9.819, 19.509], [4.178, 0.702, 22.105], [2.797, 7.697, 23.576], [6.756, 5.949, 23.209], [5.294, 2.453, 21.816], [8.306, 2.554, 19.48], [5.286, 5.952, 21.823], [2.664, 9.312, 19.534], [2.767, 9.447, 21.621], [2.406, 5.833, 19.491], [3.188, 8.396, 15.454], [7.042, 3.929, 18.771], [1.509, 9.444, 23.201], [9.336, 9.478, 18.248], [8.019, 9.447, 21.622], [2.854, 2.107, 19.326], [0.355, 4.196, 23.635], [9.429, 0.696, 22.104], [6.759, 9.449, 23.203], [3.916, 0.5, 20.01], [8.983, 7.688, 19.991], [1.505, 5.944, 23.205], [3.916, 7.605, 19.909], [5.004, 7.752, 18.034], [3.949, 1.296, 11.754], [4.332, 2.529, 18.117], [3.858, 1.799, 14.963], [0.32, 9.395, 15.626], [10.223, 7.933, 18.606], [10.437, 5.594, 14.178], [5.731, 7.364, 12.316], [6.372, 0.07, 15.145], [4.66, 3.36, 14.652], [1.798, 1.545, 17.516], [1.961, 10.023, 15.181], [9.214, 6.613, 17.752], [3.063, 5.161, 16.321], [10.041, 4.407, 16.273], [10.202, 7.175, 13.155], [6.147, 3.096, 13.753], [6.257, 6.228, 18.555], [5.099, 8.233, 16.009], [0.7, 3.897, 17.696]]}, "structure_after_r2SCAN": {"cell_angstrom": [10.5, 10.5, 29.0], "elements": "O Si O O Si O O O O O O O Si Si O O Si Si O O Si O O O O O O Si Si O Si Si O Si Si Si O Si O O O Si Si O O O O O Si Si O O Si Si O O O O O O Si O O O O Si O O O O Si O O O O Hf O O Hf O O O O O O O Hf O O O O O O Hf O O O O Hf O O O Hf Hf O O Hf Hf O O O O O O O O Hf O Hf O Hf Hf O Hf O Hf O Hf O Hf Hf O Hf O O Hf O Hf Hf O O Hf O Hf Ba O O Al Al O O Ba Al O O O Al O Al O O O Al", "tags": "1110101000100111000001001001111110110001010111110001001000010100101100101222221122111122212121221122121111222111111212221222212121112121222112111111111111111111111", "positions_angstrom": [[1.872, 5.454, 9.696], [1.48, 6.555, 10.821], [10.34, 1.636, 10.97], [10.174, 3.996, 5.361], [7.304, 3.672, 12.737], [6.128, 1.006, 5.839], [5.679, 1.543, 10.278], [4.032, 7.667, 8.462], [0.287, 7.834, 7.677], [8.171, 8.088, 8.027], [3.393, 8.186, 13.283], [9.475, 1.37, 5.752], [5.433, 10.312, 6.733], [2.798, 4.156, 9.505], [9.628, 8.774, 10.024], [8.495, 10.465, 11.768], [9.619, 8.668, 8.427], [2.504, 10.096, 6.995], [2.319, 4.42, 5.74], [2.261, 8.677, 6.193], [0.765, 8.012, 6.133], [6.928, 6.912, 10.103], [1.303, 0.606, 6.622], [10.314, 9.224, 5.522], [8.341, 7.697, 12.17], [5.412, 8.695, 6.416], [7.575, 3.194, 5.663], [9.79, 3.892, 14.428], [4.666, 8.669, 12.416], [3.673, 4.093, 10.925], [7.02, 6.76, 11.695], [8.706, 1.388, 10.986], [10.086, 4.032, 9.96], [4.936, 7.294, 7.158], [2.694, 4.557, 12.199], [0.62, 3.0, 10.626], [6.409, 2.52, 7.965], [6.594, 1.3, 9.027], [6.242, 6.45, 7.605], [1.878, 2.787, 9.587], [8.523, 5.543, 8.585], [9.27, 9.065, 11.558], [10.264, 0.127, 6.406], [8.149, 1.212, 9.496], [1.36, 3.622, 11.95], [2.419, 6.122, 12.088], [7.252, 5.226, 12.186], [5.252, 9.979, 13.095], [9.132, 2.937, 6.07], [0.816, 5.0, 5.993], [6.099, 10.469, 8.216], [1.927, 7.949, 10.178], [6.217, 2.586, 6.34], [9.75, 4.507, 8.459], [-0.005, 6.454, 11.35], [9.269, 3.171, 7.674], [0.504, 5.069, 7.591], [4.152, 6.164, 6.282], [0.719, 6.55, 5.429], [4.141, 9.054, 10.808], [3.755, 4.588, 6.512], [0.255, 2.639, 14.153], [2.544, 9.824, 8.587], [3.454, 4.271, 8.076], [0.011, 8.841, 12.52], [7.463, 6.754, 8.598], [3.289, 4.288, 13.661], [8.046, 2.67, 11.711], [3.888, 0.28, 6.592], [4.923, 3.544, 6.014], [3.22, 8.625, 9.507], [9.679, 10.195, 7.869], [1.631, 3.661, 18.855], [2.755, 2.271, 21.14], [0.029, 2.262, 21.335], [4.159, 7.512, 21.63], [2.787, 0.514, 23.091], [8.039, 0.514, 23.092], [10.524, 0.546, 17.77], [9.87, 7.803, 14.597], [0.023, 5.759, 21.339], [8.033, 4.013, 23.106], [2.099, 6.325, 15.189], [6.385, 8.777, 17.964], [9.897, 2.43, 17.763], [1.912, 3.612, 16.065], [9.406, 4.009, 21.63], [2.783, 4.011, 23.101], [0.348, 0.507, 23.15], [10.297, 0.365, 15.748], [2.746, 5.757, 21.143], [3.583, 5.656, 17.379], [7.996, 5.757, 21.145], [8.078, 5.723, 18.848], [8.005, 2.273, 21.145], [0.029, 9.257, 21.331], [3.471, 9.001, 17.23], [0.791, 8.185, 16.573], [1.496, 2.262, 22.723], [8.035, 7.51, 23.096], [1.296, 7.614, 19.148], [5.594, 7.517, 23.16], [0.053, 6.293, 15.796], [1.685, 1.579, 15.158], [8.218, 3.652, 14.1], [9.179, 4.181, 19.527], [4.159, 4.013, 21.63], [6.747, 2.265, 22.727], [5.275, 9.262, 21.338], [7.233, 0.803, 18.151], [9.265, 0.597, 19.567], [0.845, 5.615, 17.652], [4.747, 4.204, 15.719], [4.036, 4.075, 19.483], [1.402, 0.234, 19.19], [0.344, 7.51, 23.155], [5.151, 4.1, 17.765], [5.599, 0.513, 23.153], [9.411, 7.508, 21.627], [5.592, 4.013, 23.159], [7.858, 9.563, 18.999], [4.164, 0.515, 21.626], [2.783, 7.51, 23.098], [6.743, 5.762, 22.73], [5.28, 2.266, 21.337], [8.253, 2.364, 18.984], [5.272, 5.765, 21.344], [2.669, 9.197, 19.086], [2.753, 9.26, 21.142], [2.35, 5.667, 19.03], [2.971, 8.158, 15.179], [7.081, 3.717, 18.107], [1.495, 9.258, 22.722], [9.43, 9.29, 17.827], [8.005, 9.26, 21.143], [2.916, 2.002, 18.88], [0.341, 4.009, 23.156], [9.416, 0.509, 21.625], [6.745, 9.262, 22.724], [3.957, 0.353, 19.535], [8.998, 7.493, 19.532], [1.491, 5.757, 22.727], [3.905, 7.452, 19.443], [4.975, 7.472, 17.616], [3.916, 1.187, 11.692], [4.441, 2.256, 17.616], [3.617, 1.756, 14.53], [0.241, 9.273, 15.18], [10.276, 7.72, 18.159], [10.148, 5.43, 13.852], [5.686, 7.389, 12.301], [5.448, 0.219, 16.108], [4.554, 3.226, 14.276], [1.869, 1.334, 17.12], [1.897, 9.914, 14.784], [9.074, 6.565, 17.274], [3.049, 4.908, 15.681], [9.896, 4.298, 16.016], [9.986, 7.079, 12.919], [5.85, 3.093, 13.164], [6.171, 5.986, 18.282], [4.827, 7.622, 15.643], [0.597, 3.811, 17.366]]}, "run_times": ["melt and quench of 2 cells with the learned potential PET-MAD, 64 runs (163 atoms): 2,420 to 5,878 s each on 4 vCPUs (AMD EPYC, Intel Xeon).", "r²SCAN relaxation, 127 runs (163 atoms): 106 to 1,000 s each on 16 vCPUs (AMD EPYC, Intel Xeon).", "HSE06 single point, 4 runs (163 atoms): 404 to 1,352 s each on 16 vCPUs (AMD EPYC, Intel Xeon)."]}